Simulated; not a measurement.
{"material": "amorphous SiO₂/largely crystalline HfO₂ with an oxide layer of 50% Ba and 50% Yb", "family": "dipole layers between amorphous silica and largely crystalline hafnia", "design": {"dopant": "Ba", "codopant": "Yb", "share": 50}, "added_cations_1e14_per_cm2": {"Ba": 3.63, "Yb": 3.63}, "method": "Learned potentials made this structure. NEP89 quenched the two films, and PET-MAD relaxed them, and then, with every mass set to 25 u, melted the middle of the stack at 5000 K, held it at 3200 K for 4.5 ps, cooled it to 1400 K in 9 ps and then to 100 K, and relaxed it. r²SCAN in VASP at 420 eV (PAW, Γ point, dipole correction) then relaxed it for up to 12 steps, towards 0.12 eV/Å. Atoms tagged 0 stayed where the potentials put them, and those tagged 2 moved as one body. A threshold shift is the vacuum step of a blank, which is the same stack with a layer of HfO₂, less this stack's. The learned potential is poor for open 4f shells, so it melted Lu in place of Yb, and only the DFT relaxation tells the two apart. There Yb is trivalent, with its 4f electrons held in the core, so their levels are left out of the gap. Our DFT code has no PAW file of Eu, Gd or Yb with 4f in the core, so VASP calculated these cells. The undoped ones are our DFT code's.", "check_against_measurements": "This method missed its check: for six elements, differences between mean shifts were 0.32 V off, where 0.25 was allowed and predicting no change gives 0.44. That supports a large change's direction, and not its size. The other quantities are unchecked. No measured shift was compared for Ba. No measured shift was compared for Yb.", "limits": "There is no silicon channel, gate metal or fixed charge, and the layer was put at the interface by hand. The potentials have no explicit long-range electrostatics. PET-MAD's energies favour large dipoles more than r²SCAN's do, so it probably exaggerates differences between layers. The slab's free faces can set its gap. The melt's height is fixed by an assumed volume for each oxide, which the added thickness mostly repeats.", "note": "This is one small glass. Its step scatters from glass to glass by 0.6 to 1.2 V, depending on the layer, so only the mean of many is a prediction. A state's shares are of its weight inside VASP's PAW spheres, and another division would give other shares.", "zero_of_the_shifts": "The blank only adds HfO₂ to HfO₂, which should shift nothing, yet its vacuum step lies 0.26 ± 0.05 V from that of the stack with no layer, for an unknown cause. So the zero of these shifts is unsure by about that much, and those from the blank were mostly more negative than the measured ones.", "threshold_shift_of_all_cells_V": {"mean": -0.922, "standard_error": 0.08, "cells": 127, "mean_from_the_stack_with_no_layer": -0.654}, "r2SCAN": {"vacuum_step_hafnia_less_silica_eV": -0.881, "slab_gap_eV": 4.205, "highest_filled_state_shares": {"Si": 0.0, "O": 0.91, "Hf": 0.0, "Ba": 0.02, "Yb": 0.07}, "lowest_empty_state_shares": {"Si": 0.0, "O": 0.14, "Hf": 0.86, "Ba": 0.0, "Yb": 0.0}, "threshold_shift_V": -0.72, "largest_force_left_eV_per_angstrom": 0.087, "dopants": {"Ba": {"effective_coordination_number": 5.57, "oxygen_bond_angstrom": 2.728, "share_of_its_oxygens_on_Si": 0.74, "share_of_its_oxygens_on_Hf": 0.32}, "Yb": {"effective_coordination_number": 5.35, "oxygen_bond_angstrom": 2.2, "share_of_its_oxygens_on_Si": 0.56, "share_of_its_oxygens_on_Hf": 0.44}}, "Si_O_Si_bridges": 40, "oxygens_on_one_Si": 16, "O_O_bonds": 0}, "structure_from_the_learned_potentials": {"cell_angstrom": [10.5, 10.5, 29.0], "elements": "Si Si Si Si O Si O O O O O O O O Si O Si O O O O Si Si O Si O Si Si O Si O Si O O Si O O Si Si O Si O O O Si O Si O O O O O O O O Si O O O Si O O O O O O Si O O O Si O O O O Hf Hf Hf O O Hf O Hf O Hf O O Hf O O Hf Hf O O Hf Hf O O Hf Hf O O O O Hf O O Hf O Hf O O Hf O O O O O O O Hf O O O O Hf Hf O O O O O Hf Hf O O O O O O O O Hf Hf O Ba O Yb Ba O Ba O O Yb O Yb O Ba O Yb O O", "tags": "101101010100101010011001100100000010100100011100110111110010110101011110122222222111122111122121111111221112212121212212111211212211122212122222111111111111111111", "positions_angstrom": [[4.047, 9.796, 11.979], [0.029, 0.477, 6.062], [3.484, 2.076, 11.505], [1.243, 1.101, 9.632], [0.359, 4.674, 5.423], [8.876, 1.661, 10.263], [9.82, 3.483, 7.445], [8.395, 1.552, 11.791], [0.684, 6.24, 7.633], [5.072, 8.72, 12.466], [0.181, 1.954, 5.411], [3.672, 9.9, 7.715], [9.243, 7.961, 10.05], [10.15, 7.222, 5.434], [4.057, 4.178, 9.215], [7.643, 7.976, 5.512], [9.485, 6.382, 9.963], [6.54, 6.491, 7.31], [8.519, 3.264, 5.142], [3.512, 9.499, 10.441], [10.183, 6.467, 13.439], [5.299, 6.483, 8.322], [2.772, 0.63, 7.113], [3.056, 2.689, 12.914], [8.964, 0.803, 13.192], [7.267, 3.893, 7.365], [9.726, 9.904, 8.583], [1.682, 6.251, 8.934], [4.418, 3.445, 7.814], [9.18, 8.419, 5.939], [9.658, 9.838, 5.263], [4.358, 3.107, 6.243], [4.987, 6.878, 5.231], [2.139, 1.494, 8.341], [9.022, 5.335, 12.907], [1.559, 10.446, 6.271], [0.864, 3.094, 16.346], [0.732, 6.16, 6.003], [6.57, 6.749, 5.722], [5.083, 7.973, 8.969], [3.713, 6.039, 5.894], [9.44, 8.628, 7.558], [3.912, 6.239, 7.498], [4.099, 3.144, 10.451], [3.652, 8.8, 8.988], [1.961, 7.416, 13.99], [8.556, 4.02, 8.32], [9.779, 0.637, 7.507], [4.61, 0.903, 11.91], [7.626, 5.864, 13.531], [2.232, 6.563, 5.501], [10.471, 1.983, 10.037], [5.246, 5.314, 9.442], [8.757, 9.702, 13.024], [8.224, 2.977, 9.537], [1.042, 6.139, 14.393], [7.074, 5.351, 5.072], [8.817, 5.601, 8.642], [8.183, 1.409, 14.51], [9.993, 3.36, 5.834], [0.61, 6.174, 10.138], [2.234, 1.258, 10.881], [3.708, 4.437, 5.546], [0.684, 10.044, 9.401], [3.584, 1.677, 6.154], [8.854, 5.643, 11.278], [7.146, 3.866, 5.74], [2.608, 4.924, 9.19], [2.443, 7.702, 8.978], [8.635, 0.135, 9.616], [2.2, 2.22, 16.631], [5.812, 2.971, 5.51], [6.725, 2.368, 17.712], [0.695, 6.744, 23.876], [7.699, 6.744, 23.868], [4.198, 0.125, 22.398], [5.948, 2.79, 23.498], [7.698, 0.127, 22.4], [5.948, 4.26, 22.106], [9.45, 6.789, 21.913], [9.447, 2.789, 23.505], [9.678, 3.304, 18.722], [0.711, 9.875, 18.128], [6.021, 10.387, 18.376], [7.883, 9.539, 18.546], [5.949, 6.788, 21.913], [9.448, 4.261, 22.114], [3.886, 4.34, 18.484], [7.547, 2.78, 20.035], [4.17, 0.421, 20.308], [7.766, 4.136, 18.458], [7.698, 5.375, 22.395], [7.694, 3.937, 23.926], [9.344, 0.465, 18.16], [0.698, 5.377, 22.401], [5.128, 8.885, 17.132], [9.727, 8.462, 18.603], [7.056, 8.487, 16.994], [7.174, 2.588, 15.75], [2.608, 1.681, 19.828], [4.135, 5.645, 20.302], [2.1, 1.1, 17.865], [2.444, 1.541, 21.916], [2.447, 9.513, 22.114], [9.328, 1.704, 19.8], [0.703, 6.075, 20.106], [2.36, 1.455, 15.22], [0.696, 0.127, 22.401], [5.95, 1.538, 21.915], [5.973, 1.451, 19.663], [2.444, 6.792, 21.917], [5.526, 2.883, 14.787], [4.198, 5.376, 22.397], [5.86, 5.181, 18.352], [4.2, 6.742, 23.871], [1.919, 8.775, 19.222], [9.447, 9.512, 22.109], [4.199, 3.935, 23.924], [2.07, 3.504, 19.187], [5.949, 9.51, 22.109], [5.925, 6.65, 19.787], [7.77, 0.264, 20.265], [0.714, 0.728, 20.164], [0.697, 1.495, 23.876], [4.496, 10.273, 15.815], [9.315, 6.863, 19.771], [2.448, 2.789, 23.501], [4.464, 2.79, 19.607], [7.696, 9.186, 23.926], [0.695, 9.187, 23.927], [4.202, 7.606, 15.939], [1.896, 4.833, 13.996], [2.557, 7.027, 19.712], [2.446, 8.04, 23.502], [4.198, 9.184, 23.925], [0.698, 3.938, 23.928], [4.585, 7.862, 18.913], [7.698, 1.495, 23.875], [1.107, 9.319, 16.362], [4.197, 1.493, 23.87], [2.448, 4.262, 22.112], [9.447, 1.54, 21.919], [5.948, 8.038, 23.498], [9.447, 8.039, 23.499], [7.483, 8.0, 19.792], [8.612, 6.846, 15.761], [9.16, 5.762, 18.145], [0.626, 4.739, 17.764], [0.576, 8.919, 12.11], [0.059, 1.068, 13.243], [4.386, 5.432, 14.404], [9.656, 3.935, 13.332], [7.932, 4.261, 16.365], [4.22, 1.3, 14.287], [2.915, 9.999, 13.139], [2.744, 9.0, 15.115], [7.721, 5.504, 20.253], [7.294, 8.09, 11.778], [2.567, 5.86, 18.102], [0.922, 2.875, 13.992], [3.47, 3.249, 16.845], [0.534, 6.009, 15.93]]}, "structure_after_r2SCAN": {"cell_angstrom": [10.5, 10.5, 29.0], "elements": "Si Si Si Si O Si O O O O O O O O Si O Si O O O O Si Si O Si O Si Si O Si O Si O O Si O O Si Si O Si O O O Si O Si O O O O O O O O Si O O O Si O O O O O O Si O O O Si O O O O Hf Hf Hf O O Hf O Hf O Hf O O Hf O O Hf Hf O O Hf Hf O O Hf Hf O O O O Hf O O Hf O Hf O O Hf O O O O O O O Hf O O O O Hf Hf O O O O O Hf Hf O O O O O O O O Hf Hf O Ba O Yb Ba O Ba O O Yb O Yb O Ba O Yb O O", "tags": "101101010100101010011001100100000010100100011100110111110010110101011110122222222111122111122121111111221112212121212212111211212211122212122222111111111111111111", "positions_angstrom": [[4.059, 9.89, 11.984], [0.029, 0.477, 6.062], [3.468, 2.115, 11.426], [1.23, 1.112, 9.616], [0.359, 4.674, 5.423], [8.856, 1.676, 10.266], [9.82, 3.483, 7.445], [8.356, 1.562, 11.786], [0.684, 6.24, 7.633], [5.071, 8.804, 12.494], [0.181, 1.954, 5.411], [3.672, 9.9, 7.715], [9.282, 8.045, 9.975], [10.15, 7.222, 5.434], [4.049, 4.203, 9.188], [7.643, 7.976, 5.512], [9.47, 6.446, 9.931], [6.54, 6.491, 7.31], [8.519, 3.264, 5.142], [3.557, 9.542, 10.436], [10.181, 6.694, 13.247], [5.299, 6.483, 8.322], [2.772, 0.63, 7.113], [3.022, 2.849, 12.759], [8.933, 0.947, 13.254], [7.267, 3.893, 7.365], [9.726, 9.904, 8.583], [1.668, 6.27, 8.948], [4.418, 3.445, 7.814], [9.18, 8.419, 5.939], [9.658, 9.838, 5.263], [4.358, 3.107, 6.243], [4.987, 6.878, 5.231], [2.139, 1.494, 8.341], [8.958, 5.57, 12.862], [1.559, 10.446, 6.271], [0.848, 3.559, 16.199], [0.732, 6.16, 6.003], [6.57, 6.749, 5.722], [5.084, 7.978, 8.959], [3.713, 6.039, 5.894], [9.44, 8.628, 7.558], [3.912, 6.239, 7.498], [4.113, 3.108, 10.346], [3.657, 8.813, 8.998], [1.968, 7.688, 13.856], [8.556, 4.02, 8.32], [9.779, 0.637, 7.507], [4.632, 0.992, 11.866], [7.597, 6.214, 13.461], [2.232, 6.563, 5.501], [10.457, 1.982, 10.046], [5.243, 5.323, 9.445], [8.759, 9.826, 13.186], [8.217, 2.985, 9.534], [1.04, 6.401, 14.204], [7.074, 5.351, 5.072], [8.817, 5.601, 8.642], [8.107, 1.636, 14.49], [9.993, 3.36, 5.834], [0.581, 6.184, 10.134], [2.224, 1.252, 10.858], [3.708, 4.437, 5.546], [0.69, 10.058, 9.378], [3.584, 1.677, 6.154], [8.761, 5.762, 11.227], [7.146, 3.866, 5.74], [2.598, 4.944, 9.203], [2.445, 7.713, 9.002], [8.628, 0.15, 9.613], [2.234, 2.769, 16.477], [5.812, 2.971, 5.51], [6.737, 2.9, 17.488], [0.685, 7.401, 23.645], [7.688, 7.4, 23.638], [4.188, 0.782, 22.168], [5.937, 3.446, 23.268], [7.687, 0.784, 22.169], [5.937, 4.917, 21.876], [9.44, 7.445, 21.683], [9.436, 3.446, 23.275], [9.658, 3.895, 18.525], [0.718, 10.456, 17.943], [6.02, 10.923, 18.178], [7.898, 10.125, 18.343], [5.939, 7.444, 21.682], [9.438, 4.917, 21.884], [3.878, 4.949, 18.294], [7.528, 3.368, 19.786], [4.174, 1.035, 20.098], [7.755, 4.725, 18.232], [7.688, 6.031, 22.165], [7.683, 4.594, 23.696], [9.362, 1.048, 17.956], [0.688, 6.033, 22.171], [5.178, 9.372, 16.975], [9.738, 9.07, 18.451], [7.11, 9.052, 16.799], [7.243, 3.089, 15.567], [2.62, 2.282, 19.627], [4.126, 6.24, 20.086], [2.14, 1.65, 17.706], [2.434, 2.197, 21.686], [2.436, 10.17, 21.884], [9.316, 2.293, 19.578], [0.688, 6.67, 19.908], [2.43, 1.965, 15.099], [0.685, 0.784, 22.171], [5.939, 2.194, 21.685], [5.968, 2.032, 19.418], [2.434, 7.448, 21.687], [5.563, 3.286, 14.642], [4.187, 6.032, 22.167], [5.856, 5.758, 18.156], [4.189, 7.398, 23.641], [1.93, 9.366, 19.024], [9.436, 10.168, 21.879], [4.188, 4.591, 23.694], [2.077, 4.09, 18.982], [5.938, 10.166, 21.878], [5.933, 7.229, 19.587], [7.765, 0.871, 20.041], [0.704, 1.332, 19.962], [0.687, 2.151, 23.646], [4.414, 10.649, 15.664], [9.306, 7.45, 19.547], [2.437, 3.446, 23.271], [4.465, 3.368, 19.343], [7.686, 9.842, 23.696], [0.684, 9.844, 23.696], [4.296, 7.984, 15.856], [1.878, 5.091, 13.808], [2.546, 7.615, 19.504], [2.436, 8.696, 23.272], [4.188, 9.841, 23.695], [0.688, 4.594, 23.698], [4.58, 8.43, 18.738], [7.688, 2.151, 23.645], [1.09, 9.795, 16.212], [4.186, 2.149, 23.64], [2.437, 4.918, 21.882], [9.437, 2.197, 21.689], [5.938, 8.694, 23.268], [9.436, 8.695, 23.269], [7.475, 8.577, 19.56], [8.658, 7.454, 15.532], [9.153, 6.348, 17.932], [0.611, 5.263, 17.589], [0.583, 9.17, 12.1], [0.015, 1.286, 13.261], [4.431, 5.824, 14.296], [9.531, 4.162, 13.359], [7.929, 4.805, 16.17], [4.277, 1.671, 14.193], [2.904, 10.182, 13.087], [2.748, 9.253, 15.051], [7.712, 6.105, 20.039], [7.326, 8.346, 11.698], [2.539, 6.442, 17.912], [0.92, 3.142, 13.872], [3.458, 3.862, 16.656], [0.524, 6.394, 15.734]]}, "run_times": ["melt and quench of 2 cells with the learned potential PET-MAD, 64 runs (162 atoms): 2,030 to 5,521 s each on 4 vCPUs (AMD EPYC, Intel Xeon).", "r²SCAN relaxation in VASP, 128 runs (162 atoms): 865 to 6,816 s each on 16 vCPUs (AMD EPYC, Intel Xeon).", "HSE06 single point in VASP, 4 runs (162 atoms): 1,138 to 2,024 s each on 16 vCPUs (AMD EPYC, Intel Xeon)."]}